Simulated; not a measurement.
{"formula": "MgPdAuGa", "space_group": "F-43m", "property": "Bader charges", "method": {"name": "r²SCAN, with Bader's analysis of the density", "program": "our DFT code", "known_error": "In our tests on over 100 crystals, our DFT code's and VASP's mean charges of an element differed by 0.01 e in the median, and by about 0.3 e at most, in perchlorates, where our DFT code's match a calculation with all the electrons."}, "notes": ["A Bader charge is not an oxidation state: in a salt it's usually smaller, and in an alloy it also counts how the atoms share the space.", "Our own script averages the atoms' charges, and gives any maximum of the density on a bond between two like atoms of a non-metal or metalloid to those atoms.", "Electrons between the atoms, as in an electride, count as an atom's unless the density has a maximum there.", "The values leave out spin–orbit coupling."], "structure": {"cell": {"a": 6.324}, "sites": [["Mg", "4a", 0, 0, 0], ["Pd", "4c", 0.25, 0.25, 0.25], ["Au", "4d", 0.75, 0.75, 0.75], ["Ga", "4b", 0.5, 0.5, 0.5]], "relaxed_in": "r²SCAN", "starting_structure": "a calculated one from the Alexandria database"}, "values": {"mean_charges_e": {"Mg": 1.63, "Pd": -0.84, "Au": -1.22, "Ga": 0.43}, "mean_basin_volumes_Å3": {"Mg": 5.3, "Pd": 20.4, "Au": 23.8, "Ga": 13.8}}, "ground_state": {"method": "r²SCAN", "program": "our DFT code", "energy_above_hull_meV_per_atom": 92, "magnetic_order": "none"}, "run_times": {"this_property": ["Our DFT code, r²SCAN single point with Bader charges (4 atoms, 15×15×15 k-mesh): 13 s on 4 vCPUs (Intel Xeon)."]}}